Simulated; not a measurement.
{"formula": "TmNbO4", "space_group": "C2/c", "property": "lattice thermal conductivity", "of": {"temperature_K": 600}, "method": {"name": "the phonons' Boltzmann equation with three-phonon, four-phonon and isotope scattering, and wave-like tunnelling between branches, on forces from r²SCAN", "program": "Our DFT code, phono3py 4.13 and FourPhonon 1.3, with our own scripts for the force constants", "known_error": "In our test of r²SCAN near 300 K on 7 crystals with such strongly damped phonons, it was typically a factor of 1.4 from the measured value, and mostly too low."}, "notes": ["The crystal is taken as perfectly ordered, and any mixing of its elements on one kind of site, as in a solid solution, would usually lower the conductivity, and greatly if their masses differ widely.", "The conductivity is a mean over directions, for the perfect lattice as it is at 0 K, whether or not that survives to this temperature.", "The force constants were fitted to the forces in 118 randomly displaced supercells, with Born charges found by perturbation theory in our DFT code with r²SCAN.", "The strongest bonds set the cubic forces' share, which says little of a loosely held atom.", "The carriers' medians are weighted by the heat that each mode carries, and that of the free path needn't be the product of the other two. These medians follow whichever modes still carry the heat, so more scattering can raise them.", "Branches are counted from the lowest at each wavevector.", "The phonons' mesh has 770 wavevectors, and a listed mode's share of the heat is that of all its equivalent wavevectors together. The modes nearest Γ also stand for the longer waves that the mesh misses, so their shares, and those of the lowest frequencies, depend on the mesh.", "Tunnelling between branches is in the conductivity, and is left out of the shares of the heat and of the medians.", "The 4f levels of Tm, which scatter phonons and hold heat in a real crystal, are left out.", "An element's sites are numbered in the order in which the structure lists them.", "Wavevectors q are in the reciprocal axes of the conventional cell. After ≡ comes the shortest equivalent one.", "Our tests of these vibrations against measurement had no crystal with a partly filled 4f shell in the core.", "The remaining notes are on the crystal's structure and ground state.", "Tm is calculated as trivalent, with its 4f electrons held in the core, so their moment and levels are left out. Its PAW file is pslibrary's, regenerated with an added f projector that was set by agreement with VASP.", "Tm's empty 4f level may really lie below the conduction band, and narrow the gap.", "The gap in r²SCAN is usually too narrow, unless a real 4f level lies inside it."], "caution": "Some of these results are doubtful; see the notes after them.", "values": {"conductivity_W_per_m_K": 2.8, "conductivity_by_axis_W_per_m_K": {"a": 3.0, "b": 2.4, "c": 3.0}, "isotopically_pure_conductivity_W_per_m_K": 2.8, "conductivity_in_100_nm_grains_W_per_m_K": 2.5, "conductivity_by_axis_within_one_100_nm_grain_W_per_m_K": {"a": 2.6, "b": 2.1, "c": 2.6}, "frequency_below_which_heat_is_carried_in_100_nm_grains_cm-1": {"50%": 83, "90%": 412}, "percent_of_heat_by_the_lowest_three_branches_in_100_nm_grains": 61, "lattice_thermal_diffusivity_mm2_per_s": 0.87, "isochoric_heat_capacity_MJ_per_m3_K": 3.22, "heat_carriers": {"median_free_path_nm": 7.0, "median_speed_km_per_s": 2.8, "median_lifetime_ps": 2.3, "percent_of_heat_capacity_that_carries_half_the_heat": 1.1}, "frequency_below_which_heat_is_carried_cm-1": {"50%": 74, "90%": 391}, "percent_of_heat_by_frequency_cm-1": {"0 to 100": 65, "100 to 200": 15, "200 to 300": 5, "300 to 400": 5, "400 to 500": 4, "500 to 600": 1, "600 to 700": 2, "over 700": 3}, "percent_of_heat_by_branch": {"1": 16, "2": 27, "3": 24, "4": 2, "5": 2, "6": 3, "7 to 36": 26}, "modes_that_carry_the_most_heat": [{"branch": 3, "at": "q = (1/7, 0, 0)", "equivalent_wavevectors": 2, "frequency_cm-1": 58, "speed_km_per_s": 6.2, "lifetime_ps": 13, "percent_of_heat": 3.3}, {"branch": 3, "at": "q = (0, 1/5, 0)", "equivalent_wavevectors": 2, "frequency_cm-1": 35, "speed_km_per_s": 5.7, "lifetime_ps": 17, "percent_of_heat": 2.8}, {"branch": 3, "at": "q = (0, 0, 1/11)", "equivalent_wavevectors": 2, "frequency_cm-1": 49, "speed_km_per_s": 5.8, "lifetime_ps": 10.0, "percent_of_heat": 2.5}, {"branch": 2, "at": "q = (0, 0, 1/11)", "equivalent_wavevectors": 2, "frequency_cm-1": 26, "speed_km_per_s": 3.9, "lifetime_ps": 20, "percent_of_heat": 2.2}, {"branch": 3, "at": "q = (1/7, 1/5, 0)", "equivalent_wavevectors": 4, "frequency_cm-1": 63, "speed_km_per_s": 5.7, "lifetime_ps": 6.0, "percent_of_heat": 2.1}, {"branch": 2, "at": "q = (1/7, 0, −1/11)", "equivalent_wavevectors": 2, "frequency_cm-1": 27, "speed_km_per_s": 3.8, "lifetime_ps": 22, "percent_of_heat": 2.0}, {"branch": 2, "at": "q = (1/7, 1/5, 0)", "equivalent_wavevectors": 4, "frequency_cm-1": 37, "speed_km_per_s": 3.5, "lifetime_ps": 12, "percent_of_heat": 1.8}, {"branch": 2, "at": "q = (1/7, 1/5, −1/11)", "equivalent_wavevectors": 4, "frequency_cm-1": 32, "speed_km_per_s": 3.4, "lifetime_ps": 14, "percent_of_heat": 1.7}], "heat_capacity_weighted_anharmonic_linewidth_percent_of_frequency": 5.2, "cubic_forces_at_classical_thermal_displacements_percent_of_harmonic": 20, "four_phonon_percent_of_heat_carrying_phonons_scattering": 14, "tunnelling_percent_of_conductivity": 22}, "structure": {"cell": {"a": 7.015, "b": 10.822, "c": 5.054, "beta": 132.14}, "sites": [["Tm", "4e", 0, 0.1281, 0.25], ["Nb", "4e", 0, 0.6097, 0.25], ["O", "8f", 0.1649, 0.2879, 0.663], ["O", "8f", 0.2499, 0.0322, 0.7934]], "relaxed_in": "r²SCAN", "starting_structure": "a calculated one from the Materials Project"}, "ground_state": {"method": "r²SCAN", "program": "our DFT code", "energy_above_hull_meV_per_atom": 0, "magnetic_order_without_4f_moments": "none"}, "notes_on_the_results": {"notes": ["The conductivity would be 13% higher without four-phonon scattering, and 1% lower in the relaxation-time approximation.", "Our own correction for the longest sound waves, which phono3py's mesh samples poorly, gives 10% of the conductivity.", "The grains' walls are taken to scatter every phonon. The conductivity in grains includes 0.62 W/(m K) of tunnelling, which was calculated again with the walls' scattering added to the modes' widths. The values by axis within one grain include tunnelling.", "Tunnelling isn't calculated again for the mean values without four-phonon scattering and with one isotope of each element, but is held at 0.62 W/(m K).", "By the fitted force constants, the lowest optical mode at Γ is 118 cm⁻¹, moving the atoms mostly along a, with 85% of its kinetic energy on Tm and 13% on Nb; and the lowest mode of the waves that double the cell, at the zone-boundary point q = (1, 0, 0) ≡ (0, 1, 0), is 65 cm⁻¹, with 48% of its kinetic energy on Tm, 33% on Nb and 20% on O (17% on O2). A mode can be low because its atoms are heavy, so these shares needn't show which atom is held most loosely.", "At 600 K its phonons are strongly damped. Heat then also shifts their frequencies, which is left out, and can change the value by a third or more.", "A separate calculation of its harmonic spectrum, by frozen waves, found no imaginary mode at its own wavevectors."]}, "run_times": {"this_property": ["Drawing of randomly displaced supercells: 3 s on 4 vCPUs (AMD EPYC).", "Our DFT code, r²SCAN single point, 108 runs: from 9 s (36 atoms, 4 k-points) to 50 s (48 atoms, 2×2×2 k-mesh) on 4 vCPUs, summing to 49 min.", "Our DFT code, r²SCAN single point, 14 runs (60 atoms): from 10 s (2×2×2 k-mesh) to 18 s (12 k-points) on 16 vCPUs (AMD EPYC), summing to 3.2 min.", "Our DFT code, r²SCAN DFPT permittivity and Born charges with their ground state (12 atoms, 75 k-points, 144-point k-mesh for the field's response in a reduced basis, 768-point k-mesh for the sum of the electric susceptibility): 98 s on 16 vCPUs (AMD EPYC).", "phono3py and FourPhonon, phonon Boltzmann transport with three-phonon scattering and randomly sampled four-phonon processes, after a fit of force constants to given forces (12 atoms, 770 three-phonon q-points): 7.1 min on 16 vCPUs (Intel Xeon).", "Together these used 6.4 vCPU-hours."]}}